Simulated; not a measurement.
{"material": "monolayer MoTe₂ on AuIn₂(111)", "family": "contacts to monolayer semiconductors", "design": {"channel": "MoTe2", "contact": "AuIn2", "face": null}, "system": "monolayer MoTe₂ on AuIn₂(111)", "channel": "MoTe₂", "contact": "AuIn₂", "contact_structure": "fluorite", "contact_face": "(111)", "method": "One unstrained sheet on a slab of the contact, relaxed in r²SCAN+rVV10 by our DFT code, with 0.1 eV of Gaussian smearing, from a structure that the learned potential PET-MAD had chosen and relaxed. The free sheet's HSE06 band edges, with spin–orbit shifts from r²SCAN in VASP, are placed by the electrostatic potential at the sheet's innermost atoms. The values are the cells' weighted mean.", "check_against_measurements": {"summary": "Against published spectra of 18 monolayers on clean conductors (such as those of Bruix et al.), hole barriers were 0.20 eV off (root mean square, and 0.64 at worst), and the change from one channel to another 0.13 eV off, while three monolayer transistors' electron barriers (Xing et al. and Liu et al.) were 0.16 to 0.63 eV under the calculated ones. The change from one contact to another is much less sure: in those spectra it was 0.23 eV off, no better than predicting no change (0.20), and in devices, mostly of thicker flakes that were calculated as one sheet, it was 0.34 eV off against 0.42, a gain that rests on one laboratory's series, with only 5 of 14 large calculated changes measured at half their size or more. One more measured contact gave no result, as its relaxation didn't settle. A later comparison, with one spectrum each of MoSSe, WSSe, PtTe₂, phosphorene, arsenene and PbI₂ (such as that of Sakano et al.), was worse: their hole barriers were 0.38 eV off (0.73 for phosphorene), and a change of channel 0.41 eV, against 0.73 for predicting none. Beyond those, only the dichalcogenides of Mo and W, PtSe₂, InSe and GaSe were compared. The other properties, the metallic compounds and most of the other contacts weren't.", "properties": {"electron barrier": {"bar": "missed, with an error of 0.23 eV in a change of contact in spectra, against 0.20 for predicting no change, though it met the bar in devices and, over all the spectra, for a change of channel", "least_change_taken_as_resolved": "0.45 eV"}, "hole barrier": {"bar": "missed, with an error of 0.23 eV in a change of contact in spectra, against 0.20 for predicting no change, though it met the bar in devices and, over all the spectra, for a change of channel", "least_change_taken_as_resolved": "0.45 eV"}}, "failed": {"a barrier's change between two contacts, against spectra": "an error in a change of 0.23 eV, against a bar of 0.40 and 0.20 for predicting no change, though it beat that against devices"}}, "limits": "This is an ideal, clean and static contact to an undoped sheet, unlike a metal that is evaporated straight onto one. The free sheet's edges are moved rigidly, which leaves out the contact's screening of the gap and the mixing of their states. Barriers read from transistors can be far lower. Only pure Fe, Co and Ni have spin, and no charge density wave is looked for, though a contact's free top layer can relax into one. The sheet can shift one thin slab's work function by up to about 0.3 eV.", "definitions": "The electron barrier is the sheet's conduction edge less the Fermi level, and the hole barrier the Fermi level less its valence edge. The spacing is between the two facing planes of atoms. The work of separation parts the two without letting either relax.", "free_sheet": {"structure": "2H", "lattice_A": [3.539, 3.539], "ionisation_energy_eV": 5.079, "electron_affinity_eV": 3.703}, "values": {"electron_barrier_eV": 0.539, "hole_barrier_eV": 0.837, "work_function_of_slab_underside_eV": 4.215, "vacuum_level_change_on_adding_sheet_eV": 0.025, "rigid_work_of_separation_J_per_m2": 0.469, "spacing_between_outer_planes_A": 2.974}, "cells": [{"contact_thickness": "9 planes", "contact_strains": [0.0038, 0.0038], "area_A2": 130.14, "weight": 0.5, "values": {"electron_barrier_eV": 0.544, "hole_barrier_eV": 0.832, "work_function_of_slab_underside_eV": 4.218, "vacuum_level_change_on_adding_sheet_eV": 0.027, "rigid_work_of_separation_J_per_m2": 0.465, "spacing_between_outer_planes_A": 2.965}, "largest_force_eV_per_A": 0.035, "structure_from_learned_potential": {"cell_A": [[-0.0, 12.259, 0.0], [-10.616, -6.129, 0.0], [0.0, 0.0, 29.964]], "symbols": ["Mo", "Te", "Te", "Mo", "Te", "Te", "Mo", "Te", "Te", "Mo", "Te", "Te", "Mo", "Te", "Te", "Mo", "Te", "Te", "Mo", "Te", "Te", "Mo", "Te", "Te", "Mo", "Te", "Te", "Mo", "Te", "Te", "Mo", "Te", "Te", "Mo", "Te", "Te", "In", "In", "In", "In", "In", "In", "In", "Au", "Au", "Au", "Au", "Au", "Au", "Au", "In", "In", "In", "In", "In", "In", "In", "In", "In", "In", "In", "In", "In", "In", "Au", "Au", "Au", "Au", "Au", "Au", "Au", "In", "In", "In", "In", "In", "In", "In", "In", "In", "In", "In", "In", "In", "In", "Au", "Au", "Au", "Au", "Au", "Au", "Au", "In", "In", "In", "In", "In", "In", "In"], "positions_A": [[-19.268, 3.157, 21.155], [-19.253, 5.207, 22.928], [-19.262, 5.183, 19.317], [-15.733, 3.162, 21.141], [-15.732, 5.201, 22.923], [-15.713, 5.205, 19.312], [-17.494, 6.222, 21.111], [-17.489, 8.252, 22.92], [-17.498, 8.266, 19.303], [-19.257, 9.291, 21.141], [-19.257, 11.317, 22.956], [-19.269, 11.336, 19.344], [-13.953, 6.219, 21.142], [-13.961, 8.256, 22.939], [-13.945, 8.254, 19.336], [-15.726, 9.276, 21.132], [-15.722, 11.317, 22.938], [-15.736, 11.327, 19.363], [-17.504, 12.349, 21.159], [-17.491, 14.395, 22.945], [-17.505, 14.394, 19.348], [-10.412, 6.222, 21.175], [-10.411, 8.265, 22.964], [-10.414, 8.252, 19.355], [-12.179, 9.274, 21.164], [-12.18, 11.329, 22.944], [-12.179, 11.312, 19.372], [-13.954, 12.348, 21.149], [-13.958, 14.394, 22.941], [-13.95, 14.403, 19.374], [-10.408, 12.351, 21.14], [-10.408, 14.39, 22.936], [-10.406, 14.398, 19.345], [-12.18, 15.425, 21.156], [-12.192, 17.456, 22.954], [-12.169, 17.466, 19.35], [-0.008, -0.006, 16.39], [-1.525, 4.383, 16.336], [-4.57, 0.879, 16.458], [-7.565, -2.608, 16.427], [-3.027, 8.76, 16.322], [-6.069, 5.253, 16.353], [-9.09, 1.73, 16.429], [-4.047, 3.495, 15.496], [-5.557, 7.876, 15.495], [-8.601, 4.353, 15.528], [-1.004, 7.01, 15.485], [-7.07, 0.003, 15.498], [-10.088, -3.494, 15.54], [-2.553, -0.857, 15.516], [-2.022, 1.751, 14.559], [-3.539, 6.129, 14.559], [-6.572, 2.627, 14.559], [-9.605, -0.876, 14.559], [-5.055, -1.751, 14.559], [-8.089, 7.005, 14.559], [-0.505, 9.632, 14.559], [-8.594, 4.378, 12.644], [-10.111, -3.502, 12.644], [-2.528, -0.876, 12.644], [-5.561, 7.881, 12.644], [-1.011, 7.005, 12.644], [-4.044, 3.502, 12.644], [-7.078, 0.0, 12.644], [-2.022, 1.751, 11.696], [-3.539, 6.129, 11.696], [-6.572, 2.627, 11.696], [-9.605, -0.876, 11.696], [-5.055, -1.751, 11.696], [-8.089, 7.005, 11.696], [-0.505, 9.632, 11.696], [0.0, 0.0, 10.716], [-1.517, 4.378, 10.716], [-4.55, 0.876, 10.716], [-7.583, -2.627, 10.716], [-3.033, 8.756, 10.716], [-6.066, 5.254, 10.716], [-9.1, 1.751, 10.716], [-6.572, 2.627, 8.822], [-8.089, 7.005, 8.822], [-0.505, 9.632, 8.822], [-3.539, 6.129, 8.822], [-9.605, -0.876, 8.822], [-2.022, 1.751, 8.822], [-5.055, -1.751, 8.822], [0.0, 0.0, 7.829], [-1.517, 4.378, 7.829], [-4.55, 0.876, 7.829], [-7.583, -2.627, 7.829], [-3.033, 8.756, 7.829], [-6.066, 5.254, 7.829], [-9.1, 1.751, 7.829], [-8.594, 4.378, 7.0], [-10.111, -3.502, 7.0], [-2.528, -0.876, 7.0], [-5.561, 7.881, 7.0], [-1.011, 7.005, 7.0], [-4.044, 3.502, 7.0], [-7.078, 0.0, 7.0]]}, "structure_after_dft": {"cell_A": [[-0.0, 12.259, 0.0], [-10.616, -6.129, 0.0], [0.0, 0.0, 29.964]], "symbols": ["Mo", "Te", "Te", "Mo", "Te", "Te", "Mo", "Te", "Te", "Mo", "Te", "Te", "Mo", "Te", "Te", "Mo", "Te", "Te", "Mo", "Te", "Te", "Mo", "Te", "Te", "Mo", "Te", "Te", "Mo", "Te", "Te", "Mo", "Te", "Te", "Mo", "Te", "Te", "In", "In", "In", "In", "In", "In", "In", "Au", "Au", "Au", "Au", "Au", "Au", "Au", "In", "In", "In", "In", "In", "In", "In", "In", "In", "In", "In", "In", "In", "In", "Au", "Au", "Au", "Au", "Au", "Au", "Au", "In", "In", "In", "In", "In", "In", "In", "In", "In", "In", "In", "In", "In", "In", "Au", "Au", "Au", "Au", "Au", "Au", "Au", "In", "In", "In", "In", "In", "In", "In"], "positions_A": [[-19.266, 3.155, 21.116], [-19.252, 5.209, 22.891], [-19.271, 5.19, 19.28], [-15.74, 3.155, 21.108], [-15.738, 5.205, 22.884], [-15.724, 5.194, 19.278], [-17.497, 6.22, 21.07], [-17.489, 8.251, 22.88], [-17.493, 8.267, 19.266], [-19.256, 9.288, 21.102], [-19.263, 11.316, 22.919], [-19.271, 11.334, 19.314], [-13.956, 6.216, 21.101], [-13.961, 8.253, 22.902], [-13.941, 8.253, 19.299], [-15.719, 9.27, 21.093], [-15.726, 11.312, 22.9], [-15.739, 11.325, 19.332], [-17.508, 12.344, 21.126], [-17.498, 14.395, 22.912], [-17.508, 14.387, 19.317], [-10.415, 6.22, 21.135], [-10.409, 8.264, 22.925], [-10.413, 8.254, 19.324], [-12.176, 9.27, 21.129], [-12.179, 11.329, 22.906], [-12.18, 11.311, 19.342], [-13.956, 12.344, 21.116], [-13.962, 14.396, 22.903], [-13.952, 14.402, 19.347], [-10.408, 12.353, 21.106], [-10.406, 14.395, 22.903], [-10.412, 14.402, 19.316], [-12.18, 15.428, 21.125], [-12.196, 17.464, 22.918], [-12.175, 17.463, 19.317], [-0.005, -0.005, 16.352], [-1.519, 4.381, 16.296], [-4.566, 0.874, 16.421], [-7.578, -2.608, 16.383], [-3.035, 8.759, 16.282], [-6.065, 5.246, 16.309], [-9.079, 1.738, 16.382], [-4.048, 3.496, 15.434], [-5.565, 7.88, 15.441], [-8.603, 4.363, 15.453], [-1.002, 7.008, 15.436], [-7.068, -0.0, 15.426], [-10.098, -3.501, 15.46], [-2.543, -0.859, 15.444], [-2.022, 1.751, 14.575], [-3.539, 6.129, 14.575], [-6.572, 2.627, 14.575], [-9.605, -0.876, 14.575], [-5.055, -1.751, 14.575], [-8.089, 7.005, 14.575], [-0.505, 9.632, 14.575], [-8.594, 4.378, 12.622], [-10.111, -3.502, 12.622], [-2.528, -0.876, 12.622], [-5.561, 7.881, 12.622], [-1.011, 7.005, 12.622], [-4.044, 3.502, 12.622], [-7.078, 0.0, 12.622], [-2.022, 1.751, 11.726], [-3.539, 6.129, 11.726], [-6.572, 2.627, 11.726], [-9.605, -0.876, 11.726], [-5.055, -1.751, 11.726], [-8.089, 7.005, 11.726], [-0.505, 9.632, 11.726], [0.0, 0.0, 10.764], [-1.517, 4.378, 10.764], [-4.55, 0.876, 10.764], [-7.583, -2.627, 10.764], [-3.033, 8.756, 10.764], [-6.066, 5.254, 10.764], [-9.1, 1.751, 10.764], [-6.572, 2.627, 8.869], [-8.089, 7.005, 8.869], [-0.505, 9.632, 8.869], [-3.539, 6.129, 8.869], [-9.605, -0.876, 8.869], [-2.022, 1.751, 8.869], [-5.055, -1.751, 8.869], [0.0, 0.0, 7.957], [-1.517, 4.378, 7.957], [-4.55, 0.876, 7.957], [-7.583, -2.627, 7.957], [-3.033, 8.756, 7.957], [-6.066, 5.254, 7.957], [-9.1, 1.751, 7.957], [-8.594, 4.378, 7.036], [-10.111, -3.502, 7.036], [-2.528, -0.876, 7.036], [-5.561, 7.881, 7.036], [-1.011, 7.005, 7.036], [-4.044, 3.502, 7.036], [-7.078, 0.0, 7.036]]}}, {"contact_thickness": "12 planes", "contact_strains": [0.0038, 0.0038], "area_A2": 130.14, "weight": 0.5, "values": {"electron_barrier_eV": 0.533, "hole_barrier_eV": 0.842, "work_function_of_slab_underside_eV": 4.212, "vacuum_level_change_on_adding_sheet_eV": 0.023, "rigid_work_of_separation_J_per_m2": 0.472, "spacing_between_outer_planes_A": 2.983}, "largest_force_eV_per_A": 0.018, "structure_from_learned_potential": {"cell_A": [[-0.0, 12.259, 0.0], [-10.616, -6.129, 0.0], [0.0, 0.0, 33.759]], "symbols": ["Mo", "Te", "Te", "Mo", "Te", "Te", "Mo", "Te", "Te", "Mo", "Te", "Te", "Mo", "Te", "Te", "Mo", "Te", "Te", "Mo", "Te", "Te", "Mo", "Te", "Te", "Mo", "Te", "Te", "Mo", "Te", "Te", "Mo", "Te", "Te", "Mo", "Te", "Te", "In", "In", "In", "In", "In", "In", "In", "Au", "Au", "Au", "Au", "Au", "Au", "Au", "In", "In", "In", "In", "In", "In", "In", "In", "In", "In", "In", "In", "In", "In", "Au", "Au", "Au", "Au", "Au", "Au", "Au", "In", "In", "In", "In", "In", "In", "In", "In", "In", "In", "In", "In", "In", "In", "Au", "Au", "Au", "Au", "Au", "Au", "Au", "In", "In", "In", "In", "In", "In", "In", "In", "In", "In", "In", "In", "In", "In", "Au", "Au", "Au", "Au", "Au", "Au", "Au", "In", "In", "In", "In", "In", "In", "In"], "positions_A": [[-13.324, -1.966, 24.949], [-13.309, 0.082, 26.725], [-13.316, 0.063, 23.108], [-9.786, -1.96, 24.942], [-9.788, 0.078, 26.727], [-9.765, 0.084, 23.118], [-11.549, 1.097, 24.911], [-11.546, 3.128, 26.72], [-11.552, 3.14, 23.103], [-13.312, 4.166, 24.936], [-13.312, 6.194, 26.751], [-13.326, 6.212, 23.14], [-8.006, 1.096, 24.948], [-8.013, 3.135, 26.742], [-8.0, 3.129, 23.139], [-9.779, 4.149, 24.934], [-9.777, 6.194, 26.736], [-9.788, 6.199, 23.167], [-11.558, 7.225, 24.954], [-11.548, 9.271, 26.741], [-11.557, 9.272, 23.15], [-4.468, 1.1, 24.971], [-4.464, 3.142, 26.759], [-4.47, 3.129, 23.147], [-6.233, 4.15, 24.961], [-6.23, 6.206, 26.739], [-6.231, 6.188, 23.165], [-8.006, 7.224, 24.948], [-8.01, 9.27, 26.74], [-8.001, 9.281, 23.177], [-4.459, 7.229, 24.933], [-4.46, 9.266, 26.733], [-4.461, 9.276, 23.135], [-6.231, 10.304, 24.955], [-6.242, 12.334, 26.756], [-6.225, 12.343, 23.149], [-0.009, 0.004, 20.148], [-1.502, 4.398, 20.218], [-4.551, 0.864, 20.196], [-7.578, -2.629, 20.12], [-3.027, 8.736, 20.259], [-6.071, 5.26, 20.153], [-9.12, 1.758, 20.248], [-4.024, 3.505, 19.339], [-5.548, 7.884, 19.288], [-8.596, 4.38, 19.301], [-1.01, 7.012, 19.299], [-7.101, 0.016, 19.321], [-10.111, -3.504, 19.289], [-2.534, -0.908, 19.319], [-2.022, 1.751, 18.372], [-3.539, 6.129, 18.372], [-6.572, 2.627, 18.372], [-9.605, -0.876, 18.372], [-5.055, -1.751, 18.372], [-8.089, 7.005, 18.372], [-0.505, 9.632, 18.372], [-8.594, 4.378, 16.44], [-10.111, -3.502, 16.44], [-2.528, -0.876, 16.44], [-5.561, 7.881, 16.44], [-1.011, 7.005, 16.44], [-4.044, 3.502, 16.44], [-7.078, 0.0, 16.44], [-2.022, 1.751, 15.518], [-3.539, 6.129, 15.518], [-6.572, 2.627, 15.518], [-9.605, -0.876, 15.518], [-5.055, -1.751, 15.518], [-8.089, 7.005, 15.518], [-0.505, 9.632, 15.518], [0.0, 0.0, 14.526], [-1.517, 4.378, 14.526], [-4.55, 0.876, 14.526], [-7.583, -2.627, 14.526], [-3.033, 8.756, 14.526], [-6.066, 5.254, 14.526], [-9.1, 1.751, 14.526], [-6.572, 2.627, 12.664], [-8.089, 7.005, 12.664], [-0.505, 9.632, 12.664], [-3.539, 6.129, 12.664], [-9.605, -0.876, 12.664], [-2.022, 1.751, 12.664], [-5.055, -1.751, 12.664], [0.0, 0.0, 11.683], [-1.517, 4.378, 11.683], [-4.55, 0.876, 11.683], [-7.583, -2.627, 11.683], [-3.033, 8.756, 11.683], [-6.066, 5.254, 11.683], [-9.1, 1.751, 11.683], [-8.594, 4.378, 10.728], [-10.111, -3.502, 10.728], [-2.528, -0.876, 10.728], [-5.561, 7.881, 10.728], [-1.011, 7.005, 10.728], [-4.044, 3.502, 10.728], [-7.078, 0.0, 10.728], [-4.55, 0.876, 8.819], [-6.066, 5.254, 8.819], [-9.1, 1.751, 8.819], [-1.517, 4.378, 8.819], [-7.583, -2.627, 8.819], [0.0, 0.0, 8.819], [-3.033, 8.756, 8.819], [-8.594, 4.378, 7.831], [-10.111, -3.502, 7.831], [-2.528, -0.876, 7.831], [-5.561, 7.881, 7.831], [-1.011, 7.005, 7.831], [-4.044, 3.502, 7.831], [-7.078, 0.0, 7.831], [-6.572, 2.627, 7.0], [-8.089, 7.005, 7.0], [-0.505, 9.632, 7.0], [-3.539, 6.129, 7.0], [-9.605, -0.876, 7.0], [-2.022, 1.751, 7.0], [-5.055, -1.751, 7.0]]}, "structure_after_dft": {"cell_A": [[-0.0, 12.259, 0.0], [-10.616, -6.129, 0.0], [0.0, 0.0, 33.759]], "symbols": ["Mo", "Te", "Te", "Mo", "Te", "Te", "Mo", "Te", "Te", "Mo", "Te", "Te", "Mo", "Te", "Te", "Mo", "Te", "Te", "Mo", "Te", "Te", "Mo", "Te", "Te", "Mo", "Te", "Te", "Mo", "Te", "Te", "Mo", "Te", "Te", "Mo", "Te", "Te", "In", "In", "In", "In", "In", "In", "In", "Au", "Au", "Au", "Au", "Au", "Au", "Au", "In", "In", "In", "In", "In", "In", "In", "In", "In", "In", "In", "In", "In", "In", "Au", "Au", "Au", "Au", "Au", "Au", "Au", "In", "In", "In", "In", "In", "In", "In", "In", "In", "In", "In", "In", "In", "In", "Au", "Au", "Au", "Au", "Au", "Au", "Au", "In", "In", "In", "In", "In", "In", "In", "In", "In", "In", "In", "In", "In", "In", "Au", "Au", "Au", "Au", "Au", "Au", "Au", "In", "In", "In", "In", "In", "In", "In"], "positions_A": [[-13.325, -1.966, 24.919], [-13.31, 0.088, 26.692], [-13.327, 0.067, 23.077], [-9.792, -1.966, 24.913], [-9.794, 0.08, 26.692], [-9.773, 0.072, 23.086], [-11.551, 1.095, 24.873], [-11.544, 3.127, 26.683], [-11.545, 3.142, 23.069], [-13.309, 4.166, 24.901], [-13.314, 6.191, 26.723], [-13.326, 6.215, 23.117], [-8.008, 1.093, 24.915], [-8.014, 3.131, 26.713], [-7.993, 3.126, 23.109], [-9.77, 4.144, 24.901], [-9.777, 6.19, 26.705], [-9.79, 6.2, 23.141], [-11.561, 7.222, 24.929], [-11.554, 9.272, 26.715], [-11.565, 9.268, 23.126], [-4.469, 1.097, 24.943], [-4.463, 3.143, 26.732], [-4.471, 3.13, 23.129], [-6.232, 4.148, 24.934], [-6.228, 6.209, 26.709], [-6.232, 6.187, 23.138], [-8.005, 7.221, 24.92], [-8.014, 9.272, 26.708], [-8.002, 9.279, 23.154], [-4.462, 7.233, 24.902], [-4.456, 9.271, 26.704], [-4.464, 9.283, 23.109], [-6.231, 10.306, 24.93], [-6.247, 12.338, 26.728], [-6.228, 12.342, 23.127], [-0.001, -0.003, 20.099], [-1.508, 4.396, 20.153], [-4.55, 0.867, 20.127], [-7.583, -2.63, 20.079], [-3.02, 8.742, 20.188], [-6.07, 5.26, 20.099], [-9.118, 1.753, 20.182], [-4.031, 3.506, 19.245], [-5.552, 7.883, 19.212], [-8.598, 4.379, 19.215], [-1.009, 7.009, 19.206], [-7.096, 0.01, 19.233], [-10.112, -3.503, 19.213], [-2.532, -0.898, 19.23], [-2.022, 1.751, 18.346], [-3.539, 6.129, 18.346], [-6.572, 2.627, 18.346], [-9.605, -0.876, 18.346], [-5.055, -1.751, 18.346], [-8.089, 7.005, 18.346], [-0.505, 9.632, 18.346], [-8.594, 4.378, 16.406], [-10.111, -3.502, 16.406], [-2.528, -0.876, 16.406], [-5.561, 7.881, 16.406], [-1.011, 7.005, 16.406], [-4.044, 3.502, 16.406], [-7.078, 0.0, 16.406], [-2.022, 1.751, 15.495], [-3.539, 6.129, 15.495], [-6.572, 2.627, 15.495], [-9.605, -0.876, 15.495], [-5.055, -1.751, 15.495], [-8.089, 7.005, 15.495], [-0.505, 9.632, 15.495], [0.0, 0.0, 14.566], [-1.517, 4.378, 14.566], [-4.55, 0.876, 14.566], [-7.583, -2.627, 14.566], [-3.033, 8.756, 14.566], [-6.066, 5.254, 14.566], [-9.1, 1.751, 14.566], [-6.572, 2.627, 12.657], [-8.089, 7.005, 12.657], [-0.505, 9.632, 12.657], [-3.539, 6.129, 12.657], [-9.605, -0.876, 12.657], [-2.022, 1.751, 12.657], [-5.055, -1.751, 12.657], [0.0, 0.0, 11.747], [-1.517, 4.378, 11.747], [-4.55, 0.876, 11.747], [-7.583, -2.627, 11.747], [-3.033, 8.756, 11.747], [-6.066, 5.254, 11.747], [-9.1, 1.751, 11.747], [-8.594, 4.378, 10.782], [-10.111, -3.502, 10.782], [-2.528, -0.876, 10.782], [-5.561, 7.881, 10.782], [-1.011, 7.005, 10.782], [-4.044, 3.502, 10.782], [-7.078, 0.0, 10.782], [-4.55, 0.876, 8.894], [-6.066, 5.254, 8.894], [-9.1, 1.751, 8.894], [-1.517, 4.378, 8.894], [-7.583, -2.627, 8.894], [0.0, 0.0, 8.894], [-3.033, 8.756, 8.894], [-8.594, 4.378, 7.961], [-10.111, -3.502, 7.961], [-2.528, -0.876, 7.961], [-5.561, 7.881, 7.961], [-1.011, 7.005, 7.961], [-4.044, 3.502, 7.961], [-7.078, 0.0, 7.961], [-6.572, 2.627, 7.02], [-8.089, 7.005, 7.02], [-0.505, 9.632, 7.02], [-3.539, 6.129, 7.02], [-9.605, -0.876, 7.02], [-2.022, 1.751, 7.02], [-5.055, -1.751, 7.02]]}}], "run_times": ["starting structure from the learned potential PET-MAD, 2 runs (99 to 120 atoms): 41 to 56 s each on 16 vCPUs (AMD EPYC).", "r²SCAN+rVV10 relaxation in our DFT code, 2 runs (99 to 120 atoms): 230 to 561 s each on 60 vCPUs (AMD EPYC).", "r²SCAN+rVV10 single point in our DFT code, 2 runs (99 to 120 atoms): 240 to 246 s each on 60 vCPUs (AMD EPYC, Intel Xeon).", "r²SCAN+rVV10 single points on the whole and its two parts in our DFT code (99 atoms): 322 s on 60 vCPUs (Intel Xeon).", "r²SCAN+rVV10 single points on the whole and its two parts in our DFT code (120 atoms): 264 s on 60 vCPUs (AMD EPYC)."]}